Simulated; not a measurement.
{"formula": "Li3SbS3", "space_group": "Pna2_1", "property": "Bader charges", "method": {"name": "r²SCAN, with Bader's analysis of the density", "program": "our DFT code", "known_error": "In our tests on over 100 crystals, our DFT code's and VASP's mean charges of an element differed by 0.01 e in the median, and by about 0.3 e at most, in perchlorates, where our DFT code's match a calculation with all the electrons."}, "notes": ["A Bader charge is not an oxidation state: in a salt it's usually smaller, and in an alloy it also counts how the atoms share the space.", "Our own script averages the atoms' charges, and gives any maximum of the density on a bond between two like atoms of a non-metal or metalloid to those atoms.", "The values leave out spin–orbit coupling.", "The remaining notes are on the crystal's structure and ground state.", "The gap in r²SCAN is typically 20 to 30% too narrow, by our tests."], "caution": "The crystal's structure or ground state is in some doubt; see the notes after the results.", "values": {"mean_charges_e": {"Li": 0.89, "Sb": 1.19, "S": -1.29}, "mean_basin_volumes_Å3": {"Li": 3.8, "Sb": 25.1, "S": 33.8}}, "structure": {"cell": {"a": 8.005, "b": 6.796, "c": 10.128}, "sites": [["Li", "4a", 0.06, 0.0436, 0], ["Li", "4a", 0.0888, 0.3458, 0.4585], ["Li", "4a", 0.2431, 0.3747, 0.1588], ["Sb", "4a", 0.2368, 0.3948, 0.7751], ["S", "4a", 0.0368, 0.1384, 0.2663], ["S", "4a", 0.1607, 0.696, 0.4583], ["S", "4a", 0.178, 0.7041, 0.0818]], "relaxed_in": "r²SCAN", "starting_structure": "a calculated one from the Materials Project"}, "ground_state": {"method": "r²SCAN", "program": "our DFT code", "energy_above_hull_meV_per_atom": 0, "magnetic_order": "none"}, "notes_on_the_results": {"notes": ["The remaining notes are on the crystal's structure and ground state.", "Learned potentials relaxed some other structures of this formula and put them higher, and DFT didn't calculate them, so one may still be lower."]}, "run_times": {"this_property": ["Our DFT code, r²SCAN single point with Bader charges (28 atoms, 72 k-points): 16 s on 16 vCPUs (AMD EPYC)."]}}